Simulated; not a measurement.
{"formula": "HgSn3SbP", "space_group": "P2_1/m", "property": "optical response and colour of a metal", "method": {"name": "r²SCAN+rVV10", "program": "dft", "known_error": "In our tests on 21 metals, its reflectance near 633 nm missed the measured one by 4 percentage points in the median, but by 19 to 28 in copper, TiN and AuAl₂, and in an earlier test by 38 in VN."}, "notes": ["The spectrum is that of independent particles, without local fields or spin–orbit coupling. The free electrons' damping isn't calculated, but taken as 0.1 eV. The transitions between bands are smeared by 0.1 eV, and their lifetimes, which would smooth peaks and dips, are left out.", "A reflectance is a flat surface's at normal incidence, and the colour is that of its mirror reflection in daylight. They and ε are means over polarisations. The film is free-standing and has that mean ε, and the sunlight is AM1.5G. The sphere is far smaller than the wavelength, and a value for a range is a mean over photon energy.", "The lowest plasmon is taken as the first energy at which ε₁ rises through zero with an ε₂ under 2, or under 5 if that zero is sharp. The strongest peak of energy loss can lie far higher. Over 8 eV ε₁ often grazes zero, so the plasmon can be many eV wide, and another zero could have counted. Its energy hasn't been tested against measurement."], "structure": {"cell": {"a": 7.206, "b": 4.022, "c": 11.468, "beta": 102.54}, "sites": [["Hg", "2e", 0.1435, 0.25, 0.179], ["Sn", "2e", 0.0674, 0.25, 0.6812], ["Sn", "2e", 0.546, 0.25, 0.6796], ["Sn", "2e", 0.7359, 0.25, 0.0147], ["Sb", "2e", 0.7364, 0.25, 0.4455], ["P", "2e", 0.3799, 0.25, 0.8709]], "relaxed_in": "r²SCAN+rVV10", "starting_structure": "a calculated one from the Alexandria database"}, "values": {"unscreened_plasma_energy_of_free_electrons_eV": 3.7, "least_unscreened_plasma_energy_over_polarisations_eV": 3.08, "polarisation_of_plasmon_and_onset": "in the direction in which the crystal conducts best", "lowest_plasmon_eV": 13.77, "interband_onset_eV": null, "reflectance_percent": {"450 nm": 66, "550 nm": 66, "633 nm": 65, "650 nm": 65}, "permittivity_at_633_nm": {"ε1": -6.9, "ε2": 35}, "interband_ε2": {"0.5 eV": 54, "0.75 eV": 52, "1 eV": 50, "1.25 eV": 47, "1.5 eV": 44, "2 eV": 34, "3 eV": 17, "5 eV": 5.4}, "plasmonic_quality_−ε1/ε2_at_633_nm": 0.2, "colour_CIELAB": {"L*": 85, "a*": -1, "b*": 0, "C*": 1}, "sunlight_absorbed_by_an_opaque_piece_percent": 35, "daylight_through_a_10_nm_film_percent": 13, "width_of_hyperbolic_range_eV": 0.0, "absorption_of_a_small_sphere_in_water_um2_per_um3": {"400 to 700 nm": 9.6, "700 to 1350 nm": 3.2}, "mean_interband_ε2_from_800_to_2500_nm": 49}, "ground_state": {"method": "r²SCAN+rVV10", "program": "dft", "energy_above_hull_meV_per_atom": 83, "magnetic_order": "none"}, "notes_on_the_results": {"notes": ["The free electrons' plasma energy is 3.70 eV (4.0 along b, 3.9 along a and 3.1 perpendicular to the ab plane). The plasmon is given for light polarised in the direction in which the crystal conducts best. That polarisation's ε₁ first rises through zero at 0.70 eV, but with an ε₂ of 42 that is too damped to count as a plasmon. The lowest zero that is sharp, or has little loss, is the plasmon at 13.77 eV.", "For light polarised in the direction in which the crystal conducts best, the ε₂ of the transitions between bands is already over 1 at 0.3 eV, the lowest energy that is looked at, so no onset is given. A clear window, in which it stays under 1 just above the plasmon, is looked for only where the plasmon lies under 5 eV.", "At 633 nm, by axis, ε is −22 + 39i at 24° from a, 0.12 + 26i along b and 1.5 + 41i at 11° from c. Depending on the polarisation, the reflectance runs from 58 to 74%, a contrast of 17 points by the unrounded values.", "The absorption of a small sphere of it in water has no strong, clear peak between 0.5 and 5 eV, but rises to 84 μm² per μm³ by 5 eV. The sphere's plasmon needs ε₁ near −3.5 and a small ε₂.", "From 1.32 eV to 2.22 eV, ε₁ is negative for one polarisation and positive for another, and that is the widest of several such stretches. But to count as hyperbolic it has to be larger in size than ε₂ in both, and no such range is 0.05 eV wide. Within that stretch it comes nearest at 1.53 eV, where ε is −12 + 59i perpendicular to the bc plane and 8.4 + 41i along c."]}, "run_times": {"this_property": ["r²SCAN+rVV10 single point with independent-particle optics (12 atoms, 180 k-points, 89 empty bands): 42 min on 16 vCPUs (AMD EPYC)."]}}